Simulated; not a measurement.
{"formula": "Ta9VO25", "space_group": "I-4", "property": "electronic permittivity and Born charges", "method": {"name": "HSE06 perturbation theory, with the ions held, on the structure from r²SCAN", "program": "dft", "known_error": "In our tests of HSE06 on 19 crystals without moments, the electronic permittivity was typically 2% from the measured one, and at worst 35% too low."}, "notes": ["The indices and the reflectance, at normal incidence, hold well below the gap and above the vibrations, and the polarisability is by Clausius and Mossotti's relation. A single permittivity is a mean over directions, and the single index and the reflectance follow from the mean electronic permittivity. The principal indices are listed lowest first, and the birefringence is their spread.", "Tensors have x along a and y in the plane of a and b, and a Born tensor is that of the atom at its site's listed position, with a row for each direction of the field. An element's sites are numbered in the structure's order.", "The structure's stability wasn't tested in HSE06.", "The values leave out spin–orbit coupling.", "The remaining notes are on the crystal's structure and ground state.", "In our tests on thirteen oxides of pentavalent V, the gap in r²SCAN was from 13% narrower than the measured one to 30% wider, and more often wider."], "structure": {"cell": {"a": 15.733, "c": 3.828}, "sites": [["Ta", "2a", 0, 0, 0], ["Ta", "8g", 0.1033, 0.2201, 0.9982], ["Ta", "8g", 0.1184, 0.6764, 0.997], ["V", "2c", 0, 0.5, 0.25], ["O", "2b", 0, 0, 0.5], ["O", "8g", 0.0113, 0.7211, 0.9953], ["O", "8g", 0.0521, 0.1157, 0], ["O", "8g", 0.0562, 0.4274, 0.4887], ["O", "8g", 0.1128, 0.2524, 0.4973], ["O", "8g", 0.1475, 0.6585, 0.5023], ["O", "8g", 0.1766, 0.7833, 0.0066]], "relaxed_in": "r²SCAN", "starting_structure": "a calculated one from the Materials Project"}, "values": {"electronic_permittivity": 4.38, "refractive_index": 2.09, "principal_refractive_indices": [2.037, 2.122, 2.122], "birefringence": 0.085, "reflectance_below_the_gap": 0.125, "electronic_polarisability_Å3_per_formula_unit": 60.0, "electronic_permittivity_tensor": [[4.5, 0, 0], [0, 4.5, 0], [0, 0, 4.15]], "born_charges_e": [{"site": "Ta1", "mean": 8.78, "tensor": [[8.31, 0.39, 0], [-0.39, 8.31, 0], [0, 0, 9.72]]}, {"site": "Ta2", "mean": 7.24, "tensor": [[8.16, -0.45, -0.02], [-0.78, 6.96, 0.01], [-0.28, -0.09, 6.59]]}, {"site": "Ta3", "mean": 7.22, "tensor": [[7.26, 1.24, -0.06], [0.97, 7.87, 0.12], [-0.1, -0.6, 6.52]]}, {"site": "V", "mean": 4.8, "tensor": [[5.38, -1.2, 0], [1.2, 5.38, 0], [0, 0, 3.65]]}, {"site": "O1", "mean": -3.43, "tensor": [[-1.41, -0.06, 0], [0.06, -1.41, 0], [0, 0, -7.48]]}, {"site": "O2", "mean": -2.75, "tensor": [[-5.2, 1.77, 0.01], [1.8, -2.06, -0.01], [-0.25, 0.14, -1.0]]}, {"site": "O3", "mean": -2.83, "tensor": [[-2.26, -2.11, 0], [-1.82, -5.19, 0.01], [0.06, 0.07, -1.03]]}, {"site": "O4", "mean": -2.52, "tensor": [[-3.84, 2.2, -1.16], [1.85, -2.25, 0.87], [-0.82, 0.74, -1.48]]}, {"site": "O5", "mean": -2.92, "tensor": [[-1.53, -0.3, -0.01], [-0.33, -2.27, -0.03], [0.02, 0.05, -4.98]]}, {"site": "O6", "mean": -2.93, "tensor": [[-2.29, 0.29, 0.08], [0.3, -1.59, -0.11], [0.13, -0.01, -4.9]]}, {"site": "O7", "mean": -3.04, "tensor": [[-2.2, -2.35, -0.04], [-2.14, -5.71, -0.05], [0.04, 0.14, -1.21]]}]}, "ground_state": {"method": "r²SCAN", "program": "dft", "energy_above_hull_meV_per_atom": 0, "magnetic_order": "none"}, "notes_on_the_results": {"notes": ["The field's k-mesh was a little too coarse. So the response is corrected by two thirds of the change that r²SCAN shows from that mesh to a converged one, since HSE06's electronic permittivity changed by about that share in our tests. Uncorrected, its mean is 4.30."]}, "run_times": {"this_property": ["HSE06 single point (35 atoms, 5 k-points): 40 s on 16 vCPUs (AMD EPYC).", "HSE06 DFPT permittivity and Born charges with their ground state (35 atoms, 5 k-points): 19 min on 16 vCPUs (Intel Xeon).", "r²SCAN DFPT permittivity and Born charges with their ground state, 2 runs (35 atoms): 1.8 min (5 k-points) and 7.0 min (24 k-points, 160-point k-mesh for the field's response in a reduced basis) on 16 vCPUs.", "Together these used 7.5 vCPU-hours."]}}